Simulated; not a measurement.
{"formula": "Au2AgGa", "space_group": "P4/mmm", "property": "orbital make-up of the electronic states", "method": {"name": "r²SCAN, with Löwdin's projections of the states", "program": "our DFT code", "known_error": "In our tests on 61 crystals, our DFT code and VASP agreed within 0.05 eV on a centre and 1 point on a share nine times in ten, but another choice of orbitals often changes a share by 10 to 60% of itself, and typically moves a centre by 0.1 eV, or by 0.3 for an early metal's d and 0.7 for a metal's p."}, "notes": ["Our DFT code projects the states on free atoms' orbitals, made orthogonal by Löwdin's method, and our own script averages over energy, so counts and shares are approximate.", "A shell's centre is the mean energy of the middle 80% of its filled states, over all its element's atoms, and its marks are the means around their 10% and 90% points. Its count includes its share of the bonds, so a formally empty shell has one too.", "Energies are from the Fermi level, and states are counted down to −12 eV, or −17 for Ga 4s and Ga 4p. A shell may have gaps between its marks, so its centre is a mean and needn't be a level. Weight in a distant band can pull a mark far out, and the centre too.", "Densities of states are of both spins, and are converged to about 5%, except beside narrow peaks and in dips. Those at the Fermi level are averaged over about 0.1 eV, so beside a steep edge they take in its tail.", "The rest of the states lies in shells that aren't named, such as most elements' outer s, or in no orbital, as between the atoms. Most metals' empty p shells aren't projected on, so their neighbours' counts and shares take in part of that weight.", "These states are calculated without spin–orbit coupling, which would split Au 5d."], "structure": {"cell": {"a": 4.5, "c": 3.376}, "sites": [["Au", "2e", 0, 0.5, 0.5], ["Ag", "1a", 0, 0, 0], ["Ga", "1c", 0.5, 0.5, 0]], "relaxed_in": "r²SCAN", "starting_structure": "a calculated one from the Alexandria database"}, "values": {"filled_shells": {"Au 5d": {"electrons_per_atom": 9.7, "centre_eV": -4.79, "lower_mark_eV": -6.5, "upper_mark_eV": -3.1}, "Ag 4d": {"electrons_per_atom": 9.8, "centre_eV": -4.89, "lower_mark_eV": -6.5, "upper_mark_eV": -3.3}, "Ga 4s": {"electrons_per_atom": 1.4, "centre_eV": -6.5, "lower_mark_eV": -9.5, "upper_mark_eV": -1.3}, "Ga 4p": {"electrons_per_atom": 2.4, "centre_eV": -4.17, "lower_mark_eV": -7.6, "upper_mark_eV": -0.6}}, "states_at_the_fermi_level_per_eV_per_atom": 0.26, "mean_states_per_eV_per_atom_in_ranges_from_the_fermi_level": {"−1.5 to 0 eV": 0.28, "−0.3 to 0 eV": 0.28, "0 to 0.3 eV": 0.25, "0 to 1.5 eV": 0.26}, "shares_at_the_fermi_level_percent": {"Ga 4p": 35, "Au 5d": 15, "Ga 4s": 11, "Ag 4d": 6, "the rest": 34}, "states_at_the_fermi_level_per_eV_per_atom_of_its_element": {"Au 5d": 0.075, "Ag 4d": 0.059, "Ga 4s": 0.11, "Ga 4p": 0.36}}, "ground_state": {"method": "r²SCAN", "program": "our DFT code", "energy_above_hull_meV_per_atom": 86, "magnetic_order": "none"}, "notes_on_the_results": {"notes": ["Within 1.5 eV of the Fermi level the density of states, per eV and atom and averaged over about 0.1 eV, is highest (0.32) at −0.70 eV. Within 1.5 eV of the Fermi level it is lowest (0.23) at −1.25 eV."]}, "run_times": {"this_property": ["Our DFT code, r²SCAN single point with density of states (4 atoms, 704 k-points, 4,275-point k-mesh for the density of states): 20 s on 4 vCPUs (Intel Xeon)."]}}